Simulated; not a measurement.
{"formula": "Na2In", "space_group": "C222_1", "property": "surface energy and work function", "of": {"face": "(1 1 0)", "termination": "Na, with Na at 0.39 Å, Na at 1.25 Å and Na at 1.88 Å beneath it as cut"}, "method": {"name": "r²SCAN on a slab", "program": "dft"}, "notes": ["The cut isn't flat, but goes round some atoms.", "The slab is bare and stoichiometric. A learned potential (PET-OMat) chose its cut and starting positions, from which r²SCAN relaxed it."], "caution": "Some of these results are doubtful; see the notes after them.", "values": {"surface_energy_J_per_m2": null, "work_function_eV": null}, "structure": {"cell": {"a": 8.787, "b": 13.744, "c": 11.632}, "sites": [["Na", "4a", 0.0888, 0, 0], ["Na", "4b", 0, 0.5663, 0.25], ["Na", "8c", 0.0887, 0.3622, 0.4171], ["Na", "8c", 0.1989, 0.1988, 0.1688], ["Na", "8c", 0.2256, 0.1223, 0.4577], ["In", "8c", 0.0435, 0.2128, 0.8775], ["In", "8c", 0.1742, 0.0523, 0.724]], "relaxed_in": "r²SCAN", "starting_structure": "a calculated one from the Materials Project", "slab": {"atoms": 48, "thickness_A": 14.8, "surface_cell": {"a": 8.16, "b": 11.63, "gamma": 90.0}}}, "ground_state": {"method": "r²SCAN", "program": "dft", "energy_above_hull_meV_per_atom": 0, "magnetic_order": "none"}, "notes_on_the_results": {"notes": ["More than 3.5 Å below the face, neighbouring atoms move 0.6 Å against each other as the slab relaxes, so it may no longer be a piece of this crystal. So its figures are unreliable, and none is given as a value.", "The cut breaks 21.1 Na–Na (3.50 to 3.57 Å) and 10.5 Na–In (3.18 to 3.67 Å) bonds per nm², besides 8.4 Na–Na (3.97 to 4.19 Å) contacts, for the two new faces together.", "The remaining notes are on the crystal's structure and ground state.", "Learned potentials relaxed some other structures of this formula and put them higher, and DFT didn't calculate them, so one may still be lower."], "on_the_method": {"known_error": "None applies, since it gives no value."}}, "run_times": {"this_property": ["The learned potential PET-OMat, first guess at the structure, which DFT may not use (24 atoms): 11 s on 4 vCPUs (AMD EPYC).", "The learned potential PET-OMat, screening and relaxations of candidate slabs, 3 runs (at most 112 atoms): from 62 s (1 face) to 8.0 min (12 faces) on 16 vCPUs (AMD EPYC), summing to 12 min.", "r²SCAN relaxation in a fixed cell, 6 runs (cell with vacuum): from 55 s (48 atoms, 20 k-points, 4 steps) to 3.6 min (48 atoms, 20 k-points, 11 steps) on 16 vCPUs, summing to 12 min.", "r²SCAN single point, 10 runs: from 31 s (24 atoms, 294 k-points) to 2.2 min (24 atoms, 315 k-points) on 16 vCPUs, summing to 13 min.", "Together these used 9.9 vCPU-hours.", "These runs were for 6 cuts of its faces together."]}}